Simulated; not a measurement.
{"material": "amorphous Al₂SiO₅", "defect": "interstitial N", "method": "These results are calculated by density functional theory, in the hybrid HSE06 unless a key names another functional. The film is modelled by 6 periodic cells, with no surface, which were chosen from 8 for a low energy, a wide gap and few dangling bonds. First the learned potential PET-MAD-S 1.6 quenched them from the melt at about 70 K/ps, with springs to keep hot anions from pairing. r²SCAN then aged each by keeping whichever of over 100 local disturbances lowered it, and r²SCAN+rVV10 relaxed it to zero stress. Plain r²SCAN then relaxed its atoms once more. Each site is a random hollow of a cell. The film only relaxes about the defect, and isn't melted or annealed with it, so an impurity that was there during growth may be bonded otherwise. The search can move the defect by a bond or more, and to another place at each charge. Our plane-wave PAW DFT code relaxed each charge at fixed volume and spin, first in r²SCAN (500 eV) from distorted starts and from the neighbouring charges' structures, and then in HSE06 (450 eV) from the best of those, at the k-point (¼, ¼, ¼), with Γ too for the band edges. Spin–orbit coupling and zero-point motion are left out. Charged cells have Kumagai and Oba's correction, and vertical levels that of Gake et al., both in our own code, with the film's dielectric constants from perturbation theory in r²SCAN, at Γ in one to three of its cells.", "known_error": "In our tests, mostly on vacancies, H and main-group guests in oxides and nitrides, a site's thermodynamic level in HSE06 moved by 0.05 eV in VASP at the same structures (root mean square), by 0.2 in a cell four times as large, and by 0.2 with 60% more starts, which moved a mean of six sites by 0.1. Most hardly moved, and a few by 1 eV or more. Those starts moved HSE06's vertical levels by 0.4 eV, and formation energies in both HSE06 and r²SCAN by 0.2, apart from two sites in Si₃N₄. Where we compared them, HSE06's gaps of such cells lay from about 1.5 eV under measured ones (SiO₂ and AlN) to about 1 over (Nb₂O₅), so whether a level near an edge is in a real film's gap isn't settled.", "check_against_measurements": "In HSE06, eleven vertical levels in amorphous oxides were 0.9 eV from measured absorption, photoemission and detrapping energies (root mean square), which misses our bar of 0.6, though an absorption also has the attraction that these leave out. The error in a change was 1.2 eV, against 2.1 for predicting none. HSE06's thermodynamic levels in two silicate glasses failed against redox potentials in melts: under 80% of pairs were in order, and changes were worse than predicting none. A melt compensates each charge and these cells don't, and the errors follow the defect's charge, by about 1 eV for each unit.", "warnings": ["Some of these results are doubtful; see the notes after them."], "definitions": "A level is the Fermi level at which two relaxed charges are equal in energy, whatever barrier lies between them. A vertical level keeps the atoms of its first charge, and has no attraction between electron and hole. Each method's edges are its own highest filled and lowest empty levels of the same cell with nothing added. They can be tail states, and they and the film's own traps can lie on the miscoordinated atoms that a fast quench leaves. U is the level at which a charge gains an electron less that at which it loses one. It is given only at sites where every carrier is on or beside the defect, so its mean needn't be the difference of the mean levels. A carrier counts as spread if under about half of it lies in a sphere of 15 atoms' volume. So small a cell can't hold a shallow, hydrogen-like state. A state with no unpaired electron is spin-restricted. Each method has its own state of each charge, which is the lowest that it found, except that one with a spread carrier has to be 0.7 eV lower to count, and one with a carrier trapped elsewhere 0.5 eV. Charges that weren't tried can be lower, as the film itself can trap further carriers. A bond is any contact within 0.45 Å of the covalent radii's sum that no third atom bridges at over 80°. Formation energies have the Fermi level at the method's own valence edge, and exchange atoms with N₂ molecules. They leave out what the glass itself gained, where undoing the defect shows a gain. An atom's spin or share is that in its Voronoi cell.", "charges_tried": ["+1", "0", "−1", "−2"], "charges_left_out_as_too_large_for_the_cell": ["−3"], "site": "5 of 6", "place_angstrom": [8.29, 9.33, 6.36], "the_host_cells_atoms_by_number_of_bonds_in_r2scan": {"Al": {"4": 16, "5": 10, "6": 2}, "O": {"2": 27, "3": 42, "4": 1}, "Si": {"4": 12, "5": 2}}, "structure_before_relaxing_made_from_the_r2scan_host": {"lattice_angstrom": [[11.009, -0.311, -0.228], [-0.307, 11.011, 0.206], [-0.23, 0.211, 10.823]], "positions_angstrom": {"Al1": [6.0, 6.7, 10.81], "Al2": [8.06, 6.81, 1.91], "Al3": [0.37, 4.8, 1.29], "Al4": [4.64, 6.06, 7.25], "Al5": [0.9, 2.07, 6.9], "Al6": [4.63, 9.27, 8.98], "Al7": [7.12, 8.75, 8.77], "Al8": [1.11, 8.43, 4.56], "Al9": [6.62, 0.71, 7.56], "Al10": [6.3, 3.85, 6.67], "Al11": [0.59, 6.85, 8.9], "Al12": [0.05, 7.91, 0.75], "Al13": [3.4, 9.08, 6.55], "Al14": [-0.31, 6.62, 5.74], "Al15": [2.68, 6.53, 0.57], "Al16": [4.84, 7.39, 2.57], "Al17": [1.22, 1.0, 9.64], "Al18": [4.71, 1.25, 10.15], "Al19": [0.21, 3.63, 4.38], "Al20": [6.1, 2.86, 4.04], "Al21": [9.0, 5.83, 9.9], "Al22": [4.12, 9.52, 1.2], "Al23": [1.09, 2.27, 1.63], "Al24": [0.47, 10.27, 6.88], "Al25": [3.29, 3.5, 5.77], "Al26": [4.14, 1.19, 2.29], "Al27": [9.71, 8.65, 3.17], "Al28": [2.98, 5.96, 4.7], "O29": [5.08, 4.39, 8.02], "O30": [6.64, 10.28, 4.28], "O31": [3.37, 5.22, 1.55], "O32": [9.57, 10.31, 3.63], "O33": [1.33, 3.64, 0.29], "O34": [3.64, 7.84, 1.3], "O35": [0.73, 3.86, 2.71], "O36": [11.27, 4.82, 8.83], "O37": [3.42, 10.2, 7.92], "O38": [9.53, 7.81, 12.54], "O39": [-0.74, 7.38, 10.05], "O40": [7.59, 7.9, 7.38], "O41": [7.44, 3.87, 5.0], "O42": [5.1, 1.23, 8.37], "O43": [0.92, 9.38, 3.14], "O44": [0.21, 7.14, 7.27], "O45": [4.15, 7.03, 4.07], "O46": [3.03, 1.08, 9.53], "O47": [4.92, 1.11, 3.83], "O48": [6.05, 10.01, 8.21], "O49": [10.23, 1.93, 3.92], "O50": [1.41, 6.71, 4.77], "O51": [5.23, 3.67, 2.74], "O52": [3.39, 5.31, 6.29], "O53": [10.36, 1.86, 0.96], "O54": [8.44, 0.55, 7.99], "O55": [6.32, 5.76, 6.58], "O56": [4.77, 2.99, 10.34], "O57": [8.71, 6.09, 5.76], "O58": [4.83, 5.66, 10.19], "O59": [2.82, 4.45, 9.2], "O60": [7.4, 10.8, 1.78], "O61": [1.57, 0.4, 7.8], "O62": [1.4, 3.33, 5.67], "O63": [1.69, 9.21, 6.05], "O64": [8.33, 5.56, 3.1], "O65": [8.27, 5.51, 8.35], "O66": [9.5, 4.51, 11.1], "O67": [4.2, 7.79, 7.51], "O68": [3.07, 4.32, 4.02], "O69": [7.25, 2.01, 3.01], "O70": [2.05, 7.24, 9.79], "O71": [1.07, 2.61, 8.75], "O72": [1.05, 0.82, 2.86], "O73": [1.0, 6.44, 1.28], "O74": [7.39, 2.65, 7.45], "O75": [6.27, 0.85, 5.9], "O76": [1.58, 0.84, 0.61], "O77": [9.24, 2.78, 9.27], "O78": [4.27, 9.83, 5.28], "O79": [5.08, 3.29, 5.51], "O80": [5.79, 8.08, 9.75], "O81": [0.28, 11.6, 5.72], "O82": [7.87, 8.38, 2.93], "O83": [10.21, 4.68, 4.69], "O84": [-0.73, 11.54, 9.81], "O85": [3.08, 2.0, 6.83], "O86": [10.14, 2.19, 6.81], "O87": [8.45, 9.37, 9.63], "O88": [7.81, 2.2, 0.4], "O89": [6.2, 6.7, 1.74], "O90": [7.98, 6.28, 0.12], "O91": [10.38, 7.8, 4.56], "O92": [9.98, 9.68, 7.44], "O93": [5.42, 9.14, 2.36], "O94": [0.95, 9.41, 0.73], "O95": [3.01, 2.53, 2.1], "O96": [3.02, 10.62, 2.09], "O97": [5.51, 1.0, 1.14], "O98": [4.38, 10.29, 10.47], "Si99": [3.69, 4.0, 2.53], "Si100": [7.77, 6.37, 7.09], "Si101": [7.14, 1.33, 1.6], "Si102": [8.93, 2.17, 7.82], "Si103": [6.91, 9.68, 2.84], "Si104": [8.55, 4.94, 4.53], "Si105": [4.4, 4.27, 9.52], "Si106": [9.3, 10.37, 8.72], "Si107": [1.29, 10.52, 1.91], "Si108": [3.41, 0.83, 7.93], "Si109": [1.3, 4.02, 9.49], "Si110": [9.34, 2.64, 0.05], "Si111": [5.34, 10.96, 4.97], "Si112": [10.85, 0.48, 3.82], "N113": [8.29, 9.33, 6.36]}}, "gap_in_hse06_ev": 5.68, "gap_in_r2scan_ev": 4.56, "levels": [{"charges": "+1/0", "above_valence_edge_in_hse06_ev": 2.14, "below_conduction_edge_in_hse06_ev": 3.55, "above_valence_edge_in_r2scan_ev": 1.31}, {"charges": "0/−1", "above_valence_edge_in_hse06_ev": 3.03, "below_conduction_edge_in_hse06_ev": 2.66, "above_valence_edge_in_r2scan_ev": 2.18}, {"charges": "−1/−2", "above_valence_edge_in_hse06_ev": 3.94, "below_conduction_edge_in_hse06_ev": 1.74, "above_valence_edge_in_r2scan_ev": 2.95}], "vertical_levels": [{"from_charge": "+1", "to_charge": "0", "above_valence_edge_in_hse06_ev": 4.32, "below_conduction_edge_in_hse06_ev": 1.36}, {"from_charge": "0", "to_charge": "+1", "above_valence_edge_in_hse06_ev": -0.17, "below_conduction_edge_in_hse06_ev": 5.85, "notes_on_hse06": ["Here it lies within the valence band."]}, {"from_charge": "0", "to_charge": "−1", "above_valence_edge_in_hse06_ev": 5.37, "below_conduction_edge_in_hse06_ev": 0.31}, {"from_charge": "−1", "to_charge": "0", "above_valence_edge_in_hse06_ev": 1.24, "below_conduction_edge_in_hse06_ev": 4.44}], "u_by_charge_in_hse06_ev": {"0": 0.89, "−1": 0.92}, "gained_by_the_glass_itself_in_hse06_ev": 0.02, "gained_by_the_glass_itself_in_r2scan_ev": 0.04, "states_in_hse06": [{"charge": "+1", "unpaired_electrons": 2, "carriers": "on or beside the defect", "lowest_of_the_charges_tried_at_fermi_levels": "below 2.14 eV", "formation_energy_in_hse06_ev": 2.12, "formation_energy_in_r2scan_ev": 2.76, "correction_included_in_hse06_ev": 0.37, "bonds_of_the_added_N": "O at 1.23, Si at 1.83 Å", "new_bonds_between_anions": ["O92–N113 at 1.23 Å"], "atoms_with_most_spin": [{"atom": "N113", "spin": 1.24}, {"atom": "O92", "spin": 0.55, "from_the_added_atom_angstrom": 1.2, "bonds": "N at 1.23, Al at 1.84 Å"}], "unpaired_electrons_tried_in_either_method": [0, 2], "starts": {"HSE06": 1, "r²SCAN": 23}, "largest_force_ev_per_angstrom": 0.02, "relaxed_positions_of_atoms_that_moved_over_0.15_angstrom": {"Al4": [4.62, 6.02, 7.52], "Al24": [0.79, 10.3, 6.71], "O29": [4.9, 4.04, 7.85], "O40": [7.66, 7.82, 7.59], "O54": [8.25, 0.74, 8.34], "O55": [6.3, 5.71, 6.81], "O58": [5.0, 5.67, 9.61], "O63": [1.85, 9.16, 5.91], "O65": [8.42, 5.42, 8.34], "O78": [4.42, 9.8, 5.29], "O86": [10.08, 2.07, 6.89], "O87": [8.27, 9.44, 9.86], "O92": [10.23, 9.19, 7.0], "Si102": [8.87, 2.29, 7.89], "Si105": [4.4, 4.15, 9.38], "Si106": [8.99, 10.59, 9.07], "N113": [9.34, 9.94, 7.4]}}, {"charge": "0", "unpaired_electrons": 1, "carriers": "on or beside the defect", "lowest_of_the_charges_tried_at_fermi_levels": "above 2.14 eV and below 3.03 eV", "formation_energy_in_hse06_ev": 4.25, "formation_energy_in_r2scan_ev": 4.08, "bonds_of_the_added_N": "O at 1.36, Si at 1.77, Al at 1.87 Å", "new_bonds_between_anions": ["O92–N113 at 1.36 Å"], "atoms_with_most_spin": [{"atom": "N113", "spin": 0.57}, {"atom": "O92", "spin": 0.35, "from_the_added_atom_angstrom": 1.4, "bonds": "N at 1.36, Al at 1.86 Å"}], "unpaired_electrons_tried_in_either_method": [1, 3], "starts": {"HSE06": 1, "r²SCAN": 25}, "largest_force_ev_per_angstrom": 0.017, "relaxed_positions_of_atoms_that_moved_over_0.15_angstrom": {"Al4": [4.63, 6.06, 7.5], "Al24": [0.64, 10.26, 6.9], "O29": [4.91, 4.04, 7.85], "O36": [11.23, 4.91, 9.03], "O40": [7.68, 7.82, 7.56], "O44": [0.24, 6.85, 7.23], "O55": [6.3, 5.7, 6.8], "O58": [5.0, 5.72, 9.56], "O65": [8.39, 5.39, 8.34], "O87": [8.36, 9.47, 9.8], "O89": [6.13, 6.63, 1.6], "O92": [11.09, 8.91, 8.11], "Si105": [4.4, 4.19, 9.37], "Si106": [9.21, 10.46, 8.92], "N113": [10.06, 9.64, 7.6]}}, {"charge": "−1", "unpaired_electrons": 0, "carriers": "on or beside the defect", "lowest_of_the_charges_tried_at_fermi_levels": "above 3.03 eV and below 3.94 eV", "formation_energy_in_hse06_ev": 7.28, "formation_energy_in_r2scan_ev": 6.26, "correction_included_in_hse06_ev": 0.18, "bonds_of_the_added_N": "O at 1.53, Si at 1.68, Al at 1.81 Å", "new_bonds_between_anions": ["O32–N113 at 1.53 Å"], "unpaired_electrons_tried_in_either_method": [0, 2], "starts": {"HSE06": 1, "r²SCAN": 26}, "largest_force_ev_per_angstrom": 0.042, "relaxed_positions_of_atoms_that_moved_over_0.15_angstrom": {"Al1": [5.96, 6.66, 10.62], "Al2": [7.99, 6.7, 1.81], "Al4": [4.64, 6.08, 7.5], "Al16": [4.78, 7.31, 2.42], "Al27": [9.64, 8.58, 3.02], "O29": [4.89, 3.99, 7.81], "O32": [10.33, 10.05, 2.06], "O38": [9.48, 7.58, 12.49], "O43": [1.42, 9.36, 3.22], "O49": [10.3, 2.0, 4.03], "O55": [6.29, 5.66, 6.78], "O58": [5.0, 5.71, 9.49], "O65": [8.39, 5.42, 8.29], "O72": [1.27, 1.0, 3.04], "O81": [0.32, 11.7, 5.85], "O82": [7.82, 8.33, 2.79], "O89": [6.12, 6.59, 1.55], "O90": [7.92, 6.2, 0.0], "O91": [10.39, 7.75, 4.41], "O96": [3.0, 10.69, 1.94], "Si105": [4.42, 4.15, 9.34], "Si107": [1.11, 10.44, 1.97], "Si112": [11.02, 0.59, 3.89], "N113": [9.82, 10.32, 3.47]}}, {"charge": "−2", "unpaired_electrons": 1, "carriers": "on or beside the defect", "lowest_of_the_charges_tried_at_fermi_levels": "above 3.94 eV", "formation_energy_in_hse06_ev": 11.22, "formation_energy_in_r2scan_ev": 9.21, "correction_included_in_hse06_ev": 0.68, "bonds_of_the_added_N": "Si at 1.80, Al at 1.90, Al at 1.96 Å", "atoms_with_most_spin": [{"atom": "N113", "spin": 0.85}], "unpaired_electrons_tried_in_either_method": [1], "starts": {"HSE06": 1, "r²SCAN": 20}, "largest_force_ev_per_angstrom": 0.011, "relaxed_positions_of_atoms_that_moved_over_0.15_angstrom": {"Al1": [5.83, 6.83, 10.77], "Al2": [7.91, 6.76, 1.91], "Al4": [4.64, 6.09, 7.45], "Al6": [4.78, 9.4, 9.0], "Al7": [7.85, 9.57, 7.89], "Al9": [6.54, 0.83, 7.51], "Al11": [0.54, 7.12, 8.94], "Al12": [-0.01, 7.82, 0.95], "Al18": [4.73, 1.41, 10.14], "Al22": [4.29, 9.33, 0.88], "Al24": [0.5, 10.13, 7.06], "Al27": [9.55, 8.55, 3.29], "O29": [4.96, 4.14, 7.84], "O34": [3.47, 7.85, 1.45], "O36": [11.31, 4.97, 8.98], "O38": [9.42, 7.74, 12.65], "O39": [-0.79, 7.34, 10.26], "O40": [7.53, 8.04, 7.08], "O43": [1.26, 9.37, 3.24], "O44": [0.15, 6.91, 7.26], "O46": [3.04, 1.3, 9.51], "O54": [8.26, 0.55, 7.9], "O56": [4.91, 3.16, 10.35], "O58": [5.05, 5.81, 9.56], "O65": [8.27, 5.74, 8.35], "O73": [0.94, 6.36, 1.44], "O80": [5.09, 8.34, 10.37], "O81": [0.4, 11.5, 5.75], "O84": [-0.62, 11.38, 9.79], "O87": [8.64, 9.11, 9.43], "O89": [6.05, 6.62, 1.74], "O90": [7.81, 6.33, 0.13], "O92": [11.37, 8.77, 8.48], "O94": [0.76, 9.37, 0.88], "O96": [3.12, 10.55, 1.88], "O98": [4.47, 10.6, 10.4], "Si105": [4.45, 4.28, 9.37], "Si106": [10.05, 9.67, 8.92], "Si112": [10.97, 0.37, 3.87], "N113": [9.65, 9.85, 7.17]}}], "notes_on_the_results": {"warnings": ["HSE06 often shares a hole between two O in silica, as at five of our six sites of Al there, where spin resonance finds it on one."]}}